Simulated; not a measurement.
{"formula": "BaCuSeF", "space_group": "P4/nmm", "property": "an insulator's optical gap, which is its quasiparticle gap less the exciton's binding", "method": {"name": "G₀W₀ with the Wannier–Mott model, starting from the crystal as relaxed in r²SCAN", "program": "dft", "as_run": ["Optical gap by G₀W₀, with the Wannier–Mott model in place of the Bethe–Salpeter equation, in the DFT code, from r²SCAN's states on its structure from r²SCAN. Spin–orbit coupling, phonons and the ions' screening are left out."], "by_quantity": ["optical gap: G₀W₀ and the Wannier–Mott model, for the lowest exciton, which may be dark or indirect; with the binding by the Wannier–Mott model"], "in_general": "The lowest singlet exciton's binding energy is taken off G₀W₀'s gap from r²SCAN. Spin–orbit coupling, phonons and the ions' screening are left out. The result missed 45 measured optical gaps above 3 eV by 0.4 eV on average, against HSE06's 0.8. It averaged 0.3 eV too low above 5 eV. Those tests extrapolated the basis, where this calculation takes the DFT code's correction for it, and their errors needn't hold where compact d or f levels form a band edge. The DFT code calculates the quasiparticle levels and solves the equation. Our own scripts extrapolate both in k-points, apply the DFT code's correction for the incomplete basis, subtract the binding from the gap, and solve the Wannier–Mott model for an exciton that is too wide.", "caveats": ["No parameter was fitted to measurement, but r²SCAN is G₀W₀'s usual start here because it came nearest to measured gaps in tests, which may have included this crystal."]}, "notes": ["Optical gap by G₀W₀, with the Wannier–Mott model in place of the Bethe–Salpeter equation, in the DFT code, from r²SCAN's states on its structure from r²SCAN. Spin–orbit coupling, phonons and the ions' screening are left out."], "caution": "Some of these results are doubtful; see the notes after them.", "structure": {"origin_choice": 2, "cell": {"a": 4.221, "c": 9.17}, "sites": [["Ba", "2c", 0.25, 0.25, 0.3288], ["Cu", "2a", 0.75, 0.25, 0], ["Se", "2c", 0.25, 0.25, 0.8483], ["F", "2b", 0.75, 0.25, 0.5]], "relaxed_in": "r²SCAN", "starting_structure": "a calculated one from the Materials Project"}, "values": {"optical_gap_by_G₀W₀_and_the_Wannier–Mott_model_in_eV": "2.75 (with the binding by the Wannier–Mott model)", "energy_of_the_lowest_direct_exciton_by_G₀W₀_and_the_Wannier–Mott_model_in_eV": 2.75, "excess_of_the_least_direct_gap_over_the_band_gap_by_G₀W₀_before_the_exciton_in_eV": 0, "binding_energy_of_the_exciton_that_the_optical_gap_counts_in_eV": "0.16 (by the Wannier–Mott model)", "band_gap_by_G₀W₀_before_the_exciton_in_eV": 2.91, "is_found_to_have_a_dark_or_weak_lowest_exciton_with_no_bright_line_within_0.4_eV_(counted_as_no_if_its_brightness_isn't_calculated)": false}, "notes_on_the_results": {"notes": ["Band gap by G₀W₀: 2.91 eV, direct, at Γ. Other k-points, in another valley or along a flat band, lie so near an edge in energy that whether the gap is direct is too close to tell. Taken at face value, the valence band is 0.01 eV lower at Z than at Γ.", "The exciton is too wide for the equation's k-meshes, so its binding there isn't settled. The Wannier–Mott model stands in, with r²SCAN's masses and an electronic permittivity of 5.45 by perturbation theory. It gives a binding energy of 0.16 eV. The model is solved variationally, with a hydrogen-like orbit that has its own radius along each axis, since a mean over directions would bind this exciton too weakly. The exciton's brightness isn't calculated.", "Optical gap: 2.75 eV, with a numerical error of about 0.26 eV. That error's share from the basis isn't measured for this crystal, but is taken as 40% of G₀W₀'s correction for it, and at least 0.25 eV.", "The compact d levels of Cu converge very slowly with the basis in GW, so where they form a band edge, the gap rests on the DFT code's correction for that basis, and may be off by a few tenths of an eV."], "on_the_method": {"caveats": ["The exciton is too wide for the equation's k-meshes, so its binding there isn't settled. The Wannier–Mott model stands in, with r²SCAN's masses and an electronic permittivity of 5.45 by perturbation theory. It gives a binding energy of 0.16 eV.", "The compact d levels of Cu converge very slowly with the basis in GW, so where they form a band edge, the gap rests on the DFT code's correction for that basis, and may be off by a few tenths of an eV."], "uncertainty_of_the_calculation": {"optical gap": "0.26 eV"}}}, "run_times": {"this_calculation": ["G₀W₀@r²SCAN quasiparticle energies with their ground state, 2 runs (8 atoms, 423 bands, 100 eV screening cutoff): 18 s (16 k-points) and 41 s (50 k-points) on 4 vCPUs (AMD EPYC).", "G₀W₀@r²SCAN quasiparticle energies without the basis correction, with their ground state (8 atoms, 50 k-points, 423 bands, 100 eV screening cutoff): 47 s on 4 vCPUs (Intel Xeon).", "G₀W₀@r²SCAN quasiparticle energies with the basis correction, with their ground state (8 atoms, 50 k-points, 279 bands, 100 eV screening cutoff): 47 s on 4 vCPUs (Intel Xeon).", "r²SCAN single point with band energies, 3 runs (8 atoms): from 7 s (256 k-points, bands at 16 k-points) to 13 s (256 k-points, bands at 53 k-points) on 4 vCPUs, summing to 29 s.", "r²SCAN DFPT permittivity and Born charges with their ground state (8 atoms, 128 k-points, 128-point k-mesh for the field's response in a reduced basis, 576-point k-mesh for the sum of the electric susceptibility): 81 s on 16 vCPUs (Intel Xeon).", "BSE@r²SCAN singlet and triplet excitons with their ground state and RPA screening, 4 runs (8 atoms, 4 valence and 4 conduction bands, 131 empty bands in the screening, 50 eV screening cutoff): from 28 s (50 k-points) to 5.0 min (288 k-points) on 16 vCPUs, summing to 7.2 min.", "Together these used 2.5 vCPU-hours."]}}